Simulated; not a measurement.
{"formula": "Sc3Ti5N8", "space_group": "R-3m", "property": "relaxed structure and formation energy", "method": {"name": "r²SCAN", "program": "dft", "known_error": "On compounds other than oxides and halides in our tests, it missed measured formation enthalpies by 0.06 eV per atom and volumes by 1.6% on average. Its competing phases and elements may have used any of our builds. Put on one zero, their energies agreed within 0.13 meV per atom in nine of ten, but about one magnetic run in fifty ended in another state."}, "notes": ["A learned potential took the relaxation's first steps, and DFT finished it. No distortion of lower symmetry was looked for, except any that an order of spins or orbitals brings, so the crystal may be unstable against one.", "The hull is built from a list of measured and predicted phases of these elements, in the same method. Most of those were relaxed by a learned potential and then loosely by DFT, which in a few left the potential's cell as it was.", "In our tests the cohesive energies of 22 transition metals missed by 0.4 eV per atom on average, and a compound carries its elements' errors in proportion.", "The states at the Fermi level are averaged over about 0.1 eV.", "A label such as Ti1 counts that element's sites, in the structure's order.", "The formation energy is relative to hcp Sc (ferromagnetic in r²SCAN, unlike the real metal; the moments lower that metal by about 40 meV per Sc atom), ω-Ti (lower in r²SCAN than its usual form) and N₂ molecules.", "Our list of phases has no other structure of this formula, so none was compared."], "structure": {"cell": {"a": 6.103, "c": 15.004}, "sites": [["Sc", "9d", 0.5, 0, 0.5], ["Ti", "3a", 0, 0, 0], ["Ti", "3b", 0, 0, 0.5], ["Ti", "9e", 0.5, 0, 0], ["N", "6c", 0, 0, 0.2547], ["N", "18h", 0.1638, 0.8362, 0.5862]], "relaxed_in": "r²SCAN", "before_relaxation": {"source": "a calculated one from the Alexandria database", "space_group": "R-3m", "cell": {"a": 6.13, "c": 15.078}, "sites": [["Sc", "9d", 0.5, 0, 0.5], ["Ti", "3a", 0, 0, 0], ["Ti", "3b", 0, 0, 0.5], ["Ti", "9e", 0.5, 0, 0], ["N", "6c", 0, 0, 0.2545], ["N", "18h", 0.1638, 0.8362, 0.5861]]}}, "values": {"formation_energy_eV_per_atom": -2.027, "energy_above_hull_meV_per_atom": 8, "cohesive_energy_eV_per_atom": 6.64, "band_gap_eV": 0.0, "states_at_fermi_level_per_eV_per_atom": 0.36, "unenhanced_sommerfeld_coefficient_mJ_per_K2_per_mol_of_atoms": 0.84, "density_g_per_cm3": 5.01, "volume_Å3_per_atom": 10.08, "magnetic_order": "none", "dimensions_of_bonding": 3, "is_polar": false, "nearest_neighbours_Å": {"Ti–N": 2.12, "Sc–N": 2.2}, "neighbours": {"Sc": "6 N at 2.20 Å, 4 Sc at 3.05 Å and 8 Ti (2 at 3.05 and 6 at 3.06 Å) [ScN₆ octahedron]", "Ti1": "6 N at 2.16 Å, 6 Ti at 3.05 Å and 6 Sc at 3.06 Å [TiN₆ octahedron]", "Ti2": "6 N at 2.16 Å, 6 Sc at 3.05 Å and 6 Ti at 3.06 Å [TiN₆ octahedron]", "Ti3": "6 N at 2.12 Å, 8 Ti (6 at 3.05 and 2 at 3.06 Å) and 4 Sc at 3.06 Å [TiN₆ octahedron]", "N1": "3 Ti at 2.12 Å and 3 Sc at 2.20 Å", "N2": "4 Ti (2 at 2.12 and 2 at 2.16 Å) and 2 Sc at 2.20 Å"}, "lowest_mixture_of_other_formulas": [{"formula": "ScTiN2", "space_group": "R-3m", "share_of_atoms": 0.75, "formation_energy_eV_per_atom": -2.065, "structure_is_from": "Alexandria"}, {"formula": "TiN", "space_group": "Fm-3m", "share_of_atoms": 0.25, "formation_energy_eV_per_atom": -1.943, "structure_is_from": "the Materials Project"}], "energy_above_that_mixture_meV_per_atom": 8}, "notes_on_the_results": {"notes": ["Through its 6 N, Sc shares edges with 4 Sc and 8 Ti, and corners with 6 Ti. Through their 6 N, Ti1 and Ti2 each share edges with 6 Sc and 6 Ti, and corners with 6 Ti (Ti–N–Ti 177°). Through its 6 N, Ti3 shares edges with 4 Sc and 8 Ti, and corners with 6 Sc.", "The relaxed crystal is itself among the listed phases, one from Alexandria.", "No lower state came from starting with parallel or opposed spins."]}, "run_times": {"relaxation_and_ground_state": ["The learned potential PET-MAD, first guess at the structure, which DFT may not use (16 atoms): 14 s on 4 vCPUs (Intel Xeon).", "r²SCAN single point, 9 runs (16 atoms): from 8 s (6×6×6 k-mesh, light settings) to 20 s (8×8×8 k-mesh) on 4 vCPUs (AMD EPYC), summing to 2.1 min.", "r²SCAN single point, 2 runs (16 atoms, 6×6×6 k-mesh, spin-polarised, light settings): 11 s each on 16 vCPUs.", "r²SCAN relaxation (16 atoms, 6×6×6 k-mesh, 5 steps): 4 s on 16 vCPUs (AMD EPYC).", "r²SCAN single point with band energies (16 atoms, 7×7×7 k-mesh, bands at 162 k-points): 11 s on 16 vCPUs (AMD EPYC).", "Together these used 19 vCPU-minutes."]}}